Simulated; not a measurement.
{"material": "amorphous Si₆₅Y₂₇Al₈ oxide", "nominal_atomic_percent": {"Al": 2.83, "O": 64.6, "Si": 23.01, "Y": 9.56}, "how_its_cells_were_made": "The learned potential PET-MAD-S 1.6 cooled 6 melts of about 98 atoms (starting temperature 3800 to 4500 K) at 84 to 98 K/ps, with its pressure corrected to DFT's, to 45% of their starting temperature, and then to 300 K in a few ps. VASP, in r²SCAN+rVV10 without spin, then relaxed each glass's atoms and volume at 0 K. Springs kept the hot anions from pairing. So fast a quench leaves more disorder than a real glass has, and the composition may really crystallise or unmix.", "cell": "Number 4 of 6. One cell's values scatter about the glass's.", "atoms_in_the_cell": {"Al": 3, "O": 62, "Si": 22, "Y": 9}, "structure": {"method": "A learned potential's quench, last relaxed in r²SCAN+rVV10 by our DFT code.", "cubic_cell_side_angstrom": 10.945, "positions_angstrom": {"Al": [[2.25, 1.41, 5.81], [8.25, 3.27, 6.49], [1.62, 9.44, 6.11]], "O": [[8.91, 4.78, 5.93], [2.82, 4.44, 8.91], [10.9, 1.82, 3.45], [6.15, 4.83, 8.19], [5.37, 10.71, 7.83], [0.46, 9.18, 7.45], [5.67, 9.82, 5.4], [2.18, 2.58, 7.08], [6.19, 7.9, 9.51], [8.96, 10.24, 5.18], [10.47, 7.94, 0.83], [6.21, 5.85, 5.7], [6.13, 1.0, 3.85], [0.14, 3.89, 4.93], [3.25, 9.54, 6.62], [4.61, 5.22, 0.82], [4.17, 4.15, 6.51], [5.48, 8.6, 0.98], [2.14, 5.15, 0.32], [0.78, 3.06, 10.45], [7.96, 7.76, 5.02], [7.22, 1.39, 8.85], [1.57, 3.75, 2.27], [1.39, 9.94, 9.89], [4.51, 2.51, 8.53], [4.65, 10.0, 2.96], [4.36, 3.98, 3.02], [1.03, 7.3, 9.31], [2.5, 2.02, 4.12], [6.55, 3.31, 6.03], [0.69, 6.68, 2.7], [6.71, 4.96, 2.45], [8.44, 3.55, 8.3], [4.06, 6.32, 9.73], [9.84, 10.55, 0.82], [9.32, 2.09, 5.72], [7.88, 9.89, 7.79], [9.96, 9.16, 9.56], [10.56, 6.48, 5.08], [3.72, 8.86, 9.45], [0.21, 5.06, 7.36], [9.86, 1.28, 8.66], [9.05, 6.15, 2.38], [8.03, 8.6, 0.35], [8.28, 6.35, 8.15], [10.42, 5.29, 0.49], [2.92, 9.15, 1.04], [4.91, 7.5, 7.43], [1.05, 0.17, 5.88], [3.51, 0.33, 10.56], [6.45, 10.39, 10.16], [3.45, 3.2, 0.07], [4.0, 0.92, 5.88], [1.67, 1.61, 1.4], [8.85, 3.52, 3.46], [8.97, 2.37, 10.78], [7.6, 4.94, 10.41], [6.06, 2.92, 1.03], [1.34, 8.41, 4.74], [3.89, 7.45, 2.79], [7.29, 9.56, 3.28], [9.91, 8.52, 3.49]], "Si": [[6.8, 10.74, 8.57], [3.38, 3.36, 7.8], [8.63, 2.15, 9.25], [10.53, 5.09, 5.93], [4.55, 10.42, 6.44], [9.55, 9.11, 0.22], [1.9, 3.26, 0.65], [7.62, 5.1, 8.86], [10.37, 6.51, 1.55], [5.73, 4.66, 6.63], [0.18, 7.59, 4.03], [5.46, 4.2, 1.79], [3.57, 4.93, 10.42], [2.95, 9.81, 10.49], [6.54, 8.85, 10.78], [0.51, 8.76, 9.03], [1.44, 2.21, 2.93], [5.98, 10.35, 3.84], [8.54, 9.05, 4.23], [9.97, 2.82, 4.35], [4.21, 8.78, 1.99], [4.62, 7.6, 8.98]], "Y": [[8.47, 4.12, 1.23], [2.88, 5.69, 2.44], [5.08, 1.69, 10.38], [0.08, 0.94, 10.66], [9.92, 10.91, 6.84], [7.01, 7.75, 7.03], [7.85, 5.71, 4.14], [0.6, 5.22, 9.44], [4.9, 2.48, 4.55]]}}, "density": {"method": "The volume that VASP's r²SCAN+rVV10 gave after the learned potential's quench.", "known_error": "It was 4% from the measured density (root mean square) in 45 oxide glasses and dense films.", "g_per_cm3": 3.15}, "thermal_conductivity": {"method": "Calculated by the harmonic theory of Allen and Feldman, in r²SCAN+rVV10 without spin, by our plane-wave PAW DFT code. That relaxed the cell's atoms again at its volume, to 0.003 eV/Å, and found its force constants by perturbation theory, at 500 eV and Γ. They were interpolated to 4×4×4 wavevectors, with the long-ranged forces of the Born charges. A mode's diffusivity sums its couplings to the others by the heat flux, and we gave that sum's delta function a Gaussian's standard deviation of 1.5 meV, which is four spacings of the lower half of the modes. The modes have Bose–Einstein statistics, and the structure is frozen at every temperature. Anharmonicity, the long free paths of sound waves, any electrons' heat and a film's interfaces are left out.", "known_error": "It usually reads low, and it failed its check on films. For about 55 bulk oxide glasses at room temperature, it gave a median 0.8 of the measured value, and 0.65 to 1.1 for eight in ten. About a quarter of those were measured as diffusivities, which we multiplied by our own heat capacities. For 19 oxide and nitride films the median was 0.8 too, but that range was 0.5 to 1.6, and it predicted the changes between one laboratory's films no better than assuming none. In–Zn and In–Ga–Zn oxides read 0.45 to 0.75, and no oxide of Hf or Zr could be checked. Other temperatures are nearly unchecked, and the cold values can be much lower still, as Si₃N₄'s was at 100 K.", "at_300_k_w_per_m_k": 0.729, "along_x_y_and_z_at_300_k_w_per_m_k": [0.713, 0.652, 0.822], "by_temperature_w_per_m_k": {"100 K": 0.381, "150 K": 0.519, "200 K": 0.612, "250 K": 0.679, "300 K": 0.729, "400 K": 0.797, "500 K": 0.839, "600 K": 0.866}}, "dielectric_response": {"method": "Perturbation theory in r²SCAN+rVV10 by our DFT code, on a shifted 2×2×2 mesh, with the ions' part from the harmonic modes at Γ. One soft mode can dominate that part in a cell.", "known_error": "These weren't themselves checked against measurements. In 356 oxide cells both constants were a median 2% above those of a method in VASP, whose static constant erred by about 25% against measured oxides. That one was 1.6 to 1.8 times too high for five of nine films with much La or Zr, and only 0.4 to 0.6 of the four highest measured constants, those of Nb₂O₅, SrTa₂O₆, LaLuO₃ and a bismuth borate.", "electronic_dielectric_constant": 2.65, "static_dielectric_constant": 7.13, "mean_born_charges_e": {"Al": 2.67, "O": -1.79, "Si": 3.2, "Y": 3.63}}, "run_times": ["r²SCAN+rVV10 relaxation, perturbation theory with a field and Allen–Feldman sums in our DFT code (96 atoms): 532 s on 16 vCPUs (AMD EPYC)."]}